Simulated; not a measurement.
{"material": "amorphous Hf₀.₈Zr₀.₂O₁.₇₁N₀.₁₉ on GaN", "family": "amorphous insulators on GaN and silicon carbide", "design": {"channel": "GaN", "host": "Hf", "guest": "Zr", "share": 0.2, "nitrogen": 0.1}, "what": "one periodic stack of amorphous Hf₀.₈Zr₀.₂O₁.₇₁N₀.₁₉ and GaN(0001), with two interfaces", "formula": "Ga120Hf29Zr7H18N128O69", "method": "Quenched from the melt with the learned potential PET-MAD, and partly relaxed in r²SCAN with the channel's inner planes held. The barriers use this stack's line-up, HSE06 edges for the channel, and dielectric-dependent PBE0 edges for the vibrating glass. The channel is two mirrored halves, whose backs are capped with hydrogen and face each other across a gap.", "check_against_measurements": {"summary": "Barriers for holes were compared with 18 photoemission values from three groups, mostly of simple oxides on GaN. A change of insulator within one group's values was 0.63 eV off, against 1.03 eV for predicting no change, but among the metal oxides alone it was hardly better than predicting no change. Barriers for electrons failed the same check (1.6 eV off, no better than no change), and oxynitrides, the interface's own dipole and the other properties are unchecked.", "properties": {"barrier for holes": {"bar": "missed, with an error in a change of 0.63 eV, where 0.5 was allowed and predicting no change gives 1.03", "least_change_taken_as_resolved": "0.65 eV"}}, "failed": {"barrier for electrons": "an error in a change of 1.63 eV, against a bar of 0.50 and 1.60 for predicting no change"}}, "known_limit": "Against 12 measured cases on GaN and SiC, ten of this method's conduction edges were within about 0.8 eV, as often high as low. MgO's was about 3 eV too low, and that of an oxide of Al and Ti 1.5 eV too high. So a change in the barrier for electrons between insulators was no better than predicting none.", "caveats": ["By our own rule, a cell is partly crystallised if its cations' strongest Bragg peak is over half a perfect crystal's. Glassy ones have 0.15 to 0.4 of it, and some lie between.", "The hybrid's gaps of these glasses can miss those of real films by about 2 eV either way. Silica's is 9.9 eV against a measured 8.9 (Afanas'ev and Stesmans, 2000), and MgO's barriers on GaN are 2.3 eV for holes and 0.1 for electrons, against a measured 1.2 and 2.8 (Supardan and colleagues, 2019)."], "against_photoemission": "This very pair wasn't compared. In the check's HfO₂ on GaN, the barrier for holes is 0.31 eV above the median of 2 series of measurements (whose values span 1.3 eV). Nitrogen moves the valence edge, and this design may miss by another amount.", "quench_ps": 13.8, "partly_crystallised": false, "strongest_bragg_peak_of_the_cations": 0.283, "barriers_ev": {"electrons": 1.256, "holes": 0.875}, "r2scan_gap_at_one_k_point_ev": 2.361, "largest_force_left_ev_angstrom": 0.089, "structure_from_learned_potential": {"lattice_angstrom": [[9.567, 5.524, 0.0], [-9.567, 5.524, 0.0], [0.0, 0.0, 44.763]], "sites_fractional": [["Ga", 0.0079, 0.5029, 0.6286], ["Ga", 0.169, 0.8336, 0.6277], ["Ga", 0.0048, 0.9986, 0.6269], ["Ga", 0.1717, 0.3343, 0.6258], ["Ga", 0.3374, 0.6703, 0.6284], ["Ga", 0.3366, 0.1702, 0.626], ["Ga", 0.5024, 0.5024, 0.6243], ["Ga", 0.6687, 0.836, 0.6281], ["Ga", 0.5006, 0.9997, 0.6267], ["Ga", 0.674, 0.3358, 0.6265], ["Ga", 0.8389, 0.6729, 0.6237], ["Ga", 0.8412, 0.1686, 0.6257], ["N", 0.1703, 0.6688, 0.6127], ["N", 0.3369, 0.0029, 0.6126], ["N", 0.1686, 0.1645, 0.612], ["N", 0.337, 0.5042, 0.6119], ["N", 0.5044, 0.8364, 0.6126], ["N", 0.5064, 0.3347, 0.6123], ["N", 0.6688, 0.6711, 0.6122], ["N", 0.8369, 0.9997, 0.613], ["N", 0.6706, 0.1676, 0.6138], ["N", 0.8389, 0.5025, 0.6129], ["N", 0.0052, 0.8358, 0.6112], ["N", 0.0051, 0.3352, 0.6121], ["Ga", 0.1673, 0.667, 0.5694], ["Ga", 0.3334, 0.9999, 0.569], ["Ga", 0.1666, 0.166, 0.5686], ["Ga", 0.3334, 0.5012, 0.5686], ["Ga", 0.5003, 0.8332, 0.5691], ["Ga", 0.5008, 0.333, 0.5685], ["Ga", 0.6668, 0.668, 0.5684], ["Ga", 0.8337, 0.9993, 0.5691], ["Ga", 0.6668, 0.1663, 0.569], ["Ga", 0.8348, 0.5001, 0.5689], ["Ga", 0.0016, 0.8344, 0.5682], ["Ga", 0.001, 0.3342, 0.5687], ["N", 0.0, 0.5, 0.5545], ["N", 0.1667, 0.8333, 0.5545], ["N", 0.0, 0.0, 0.5545], ["N", 0.1667, 0.3333, 0.5545], ["N", 0.3333, 0.6667, 0.5545], ["N", 0.3333, 0.1667, 0.5545], ["N", 0.5, 0.5, 0.5545], ["N", 0.6667, 0.8333, 0.5545], ["N", 0.5, 0.0, 0.5545], ["N", 0.6667, 0.3333, 0.5545], ["N", 0.8333, 0.6667, 0.5545], ["N", 0.8333, 0.1667, 0.5545], ["Ga", 0.0, 0.5, 0.5108], ["Ga", 0.1667, 0.8333, 0.5108], ["Ga", 0.0, 0.0, 0.5108], ["Ga", 0.1667, 0.3333, 0.5108], ["Ga", 0.3333, 0.6667, 0.5108], ["Ga", 0.3333, 0.1667, 0.5108], ["Ga", 0.5, 0.5, 0.5108], ["Ga", 0.6667, 0.8333, 0.5108], ["Ga", 0.5, 0.0, 0.5108], ["Ga", 0.6667, 0.3333, 0.5108], ["Ga", 0.8333, 0.6667, 0.5108], ["Ga", 0.8333, 0.1667, 0.5108], ["N", 0.1667, 0.6667, 0.4965], ["N", 0.3333, 1.0, 0.4965], ["N", 0.1667, 0.1667, 0.4965], ["N", 0.3333, 0.5, 0.4965], ["N", 0.5, 0.8333, 0.4965], ["N", 0.5, 0.3333, 0.4965], ["N", 0.6667, 0.6667, 0.4965], ["N", 0.8333, 1.0, 0.4965], ["N", 0.6667, 0.1667, 0.4965], ["N", 0.8333, 0.5, 0.4965], ["N", 0.0, 0.8333, 0.4965], ["N", 1.0, 0.3333, 0.4965], ["Ga", 0.1667, 0.6667, 0.4527], ["Ga", 0.3333, 1.0, 0.4527], ["Ga", 0.1667, 0.1667, 0.4527], ["Ga", 0.3333, 0.5, 0.4527], ["Ga", 0.5, 0.8333, 0.4527], ["Ga", 0.5, 0.3333, 0.4527], ["Ga", 0.6667, 0.6667, 0.4527], ["Ga", 0.8333, 1.0, 0.4527], ["Ga", 0.6667, 0.1667, 0.4527], ["Ga", 0.8333, 0.5, 0.4527], ["Ga", 0.0, 0.8333, 0.4527], ["Ga", 1.0, 0.3333, 0.4527], ["N", 0.0, 0.5, 0.4384], ["N", 0.1667, 0.8333, 0.4384], ["N", 0.0, 0.0, 0.4384], ["N", 0.1667, 0.3333, 0.4384], ["N", 0.3333, 0.6667, 0.4384], ["N", 0.3333, 0.1667, 0.4384], ["N", 0.5, 0.5, 0.4384], ["N", 0.6667, 0.8333, 0.4384], ["N", 0.5, 0.0, 0.4384], ["N", 0.6667, 0.3333, 0.4384], ["N", 0.8333, 0.6667, 0.4384], ["N", 0.8333, 0.1667, 0.4384], ["Ga", 0.0, 0.5, 0.3947], ["Ga", 0.1667, 0.8333, 0.3947], ["Ga", 0.0, 0.0, 0.3947], ["Ga", 0.1667, 0.3333, 0.3947], ["Ga", 0.3333, 0.6667, 0.3947], ["Ga", 0.3333, 0.1667, 0.3947], ["Ga", 0.5, 0.5, 0.3947], ["Ga", 0.6667, 0.8333, 0.3947], ["Ga", 0.5, 0.0, 0.3947], ["Ga", 0.6667, 0.3333, 0.3947], ["Ga", 0.8333, 0.6667, 0.3947], ["Ga", 0.8333, 0.1667, 0.3947], ["N", 0.1667, 0.6667, 0.3804], ["N", 0.3333, 1.0, 0.3804], ["N", 0.1667, 0.1667, 0.3804], ["N", 0.3333, 0.5, 0.3804], ["N", 0.5, 0.8333, 0.3804], ["N", 0.5, 0.3333, 0.3804], ["N", 0.6667, 0.6667, 0.3804], ["N", 0.8333, 1.0, 0.3804], ["N", 0.6667, 0.1667, 0.3804], ["N", 0.8333, 0.5, 0.3804], ["N", 0.0, 0.8333, 0.3804], ["N", 1.0, 0.3333, 0.3804], ["H", 0.3333, 1.0, 0.3576], ["H", 0.1667, 0.1667, 0.3576], ["H", 0.3333, 0.5, 0.3576], ["H", 0.5, 0.8333, 0.3576], ["H", 0.6667, 0.6667, 0.3576], ["H", 0.6667, 0.1667, 0.3576], ["H", 0.8333, 0.5, 0.3576], ["H", 0.0, 0.8333, 0.3576], ["H", 1.0, 0.3333, 0.3576], ["Ga", 0.9991, 0.4996, 0.0012], ["Ga", 0.1648, 0.8327, 0.0], ["Ga", 0.9997, 0.0007, 0.0017], ["Ga", 0.1605, 0.3336, 0.001], ["Ga", 0.3348, 0.6701, 0.9989], ["Ga", 0.3336, 0.1697, 0.0007], ["Ga", 0.4996, 0.5022, 0.999], ["Ga", 0.6717, 0.8399, 0.9973], ["Ga", 0.4987, 0.0015, 0.0005], ["Ga", 0.6631, 0.3345, 0.9999], ["Ga", 0.8345, 0.67, 0.9995], ["Ga", 0.8321, 0.1705, 0.0011], ["N", 0.1672, 0.6667, 0.0142], ["N", 0.3312, 0.0004, 0.014], ["N", 0.1659, 0.1686, 0.0147], ["N", 0.3302, 0.5007, 0.0134], ["N", 0.503, 0.8356, 0.0138], ["N", 0.4979, 0.3368, 0.0148], ["N", 0.6684, 0.6711, 0.0133], ["N", 0.8341, 0.0041, 0.0143], ["N", 0.6642, 0.1682, 0.0146], ["N", 0.8321, 0.502, 0.0137], ["N", 0.0007, 0.8343, 0.0148], ["N", 0.9966, 0.3346, 0.0157], ["Ga", 0.1674, 0.6667, 0.0578], ["Ga", 0.3331, 1.0, 0.0578], ["Ga", 0.1668, 0.167, 0.0582], ["Ga", 0.3333, 0.5005, 0.0574], ["Ga", 0.5009, 0.8334, 0.0574], ["Ga", 0.4999, 0.3343, 0.058], ["Ga", 0.667, 0.6676, 0.0572], ["Ga", 0.8328, 0.9999, 0.0579], ["Ga", 0.6662, 0.1669, 0.0581], ["Ga", 0.8329, 0.5004, 0.0577], ["Ga", 0.0001, 0.8331, 0.0582], ["Ga", 0.9996, 0.3334, 0.0587], ["N", 0.0, 0.5, 0.0723], ["N", 0.1667, 0.8333, 0.0723], ["N", 0.0, 0.0, 0.0723], ["N", 0.1667, 0.3333, 0.0723], ["N", 0.3333, 0.6667, 0.0723], ["N", 0.3333, 0.1667, 0.0723], ["N", 0.5, 0.5, 0.0723], ["N", 0.6667, 0.8333, 0.0723], ["N", 0.5, 0.0, 0.0723], ["N", 0.6667, 0.3333, 0.0723], ["N", 0.8333, 0.6667, 0.0723], ["N", 0.8333, 0.1667, 0.0723], ["Ga", 0.0, 0.5, 0.116], ["Ga", 0.1667, 0.8333, 0.116], ["Ga", 0.0, 0.0, 0.116], ["Ga", 0.1667, 0.3333, 0.116], ["Ga", 0.3333, 0.6667, 0.116], ["Ga", 0.3333, 0.1667, 0.116], ["Ga", 0.5, 0.5, 0.116], ["Ga", 0.6667, 0.8333, 0.116], ["Ga", 0.5, 0.0, 0.116], ["Ga", 0.6667, 0.3333, 0.116], ["Ga", 0.8333, 0.6667, 0.116], ["Ga", 0.8333, 0.1667, 0.116], ["N", 0.1667, 0.6667, 0.1303], ["N", 0.3333, 1.0, 0.1303], ["N", 0.1667, 0.1667, 0.1303], ["N", 0.3333, 0.5, 0.1303], ["N", 0.5, 0.8333, 0.1303], ["N", 0.5, 0.3333, 0.1303], ["N", 0.6667, 0.6667, 0.1303], ["N", 0.8333, 1.0, 0.1303], ["N", 0.6667, 0.1667, 0.1303], ["N", 0.8333, 0.5, 0.1303], ["N", 0.0, 0.8333, 0.1303], ["N", 1.0, 0.3333, 0.1303], ["Ga", 0.1667, 0.6667, 0.1741], ["Ga", 0.3333, 1.0, 0.1741], ["Ga", 0.1667, 0.1667, 0.1741], ["Ga", 0.3333, 0.5, 0.1741], ["Ga", 0.5, 0.8333, 0.1741], ["Ga", 0.5, 0.3333, 0.1741], ["Ga", 0.6667, 0.6667, 0.1741], ["Ga", 0.8333, 1.0, 0.1741], ["Ga", 0.6667, 0.1667, 0.1741], ["Ga", 0.8333, 0.5, 0.1741], ["Ga", 0.0, 0.8333, 0.1741], ["Ga", 1.0, 0.3333, 0.1741], ["N", 0.0, 0.5, 0.1884], ["N", 0.1667, 0.8333, 0.1884], ["N", 0.0, 0.0, 0.1884], ["N", 0.1667, 0.3333, 0.1884], ["N", 0.3333, 0.6667, 0.1884], ["N", 0.3333, 0.1667, 0.1884], ["N", 0.5, 0.5, 0.1884], ["N", 0.6667, 0.8333, 0.1884], ["N", 0.5, 0.0, 0.1884], ["N", 0.6667, 0.3333, 0.1884], ["N", 0.8333, 0.6667, 0.1884], ["N", 0.8333, 0.1667, 0.1884], ["Ga", 0.0, 0.5, 0.2321], ["Ga", 0.1667, 0.8333, 0.2321], ["Ga", 0.0, 0.0, 0.2321], ["Ga", 0.1667, 0.3333, 0.2321], ["Ga", 0.3333, 0.6667, 0.2321], ["Ga", 0.3333, 0.1667, 0.2321], ["Ga", 0.5, 0.5, 0.2321], ["Ga", 0.6667, 0.8333, 0.2321], ["Ga", 0.5, 0.0, 0.2321], ["Ga", 0.6667, 0.3333, 0.2321], ["Ga", 0.8333, 0.6667, 0.2321], ["Ga", 0.8333, 0.1667, 0.2321], ["N", 0.1667, 0.6667, 0.2464], ["N", 0.3333, 1.0, 0.2464], ["N", 0.1667, 0.1667, 0.2464], ["N", 0.3333, 0.5, 0.2464], ["N", 0.5, 0.8333, 0.2464], ["N", 0.5, 0.3333, 0.2464], ["N", 0.6667, 0.6667, 0.2464], ["N", 0.8333, 1.0, 0.2464], ["N", 0.6667, 0.1667, 0.2464], ["N", 0.8333, 0.5, 0.2464], ["N", 0.0, 0.8333, 0.2464], ["N", 1.0, 0.3333, 0.2464], ["H", 0.3333, 1.0, 0.2692], ["H", 0.1667, 0.1667, 0.2692], ["H", 0.3333, 0.5, 0.2692], ["H", 0.5, 0.8333, 0.2692], ["H", 0.6667, 0.6667, 0.2692], ["H", 0.6667, 0.1667, 0.2692], ["H", 0.8333, 0.5, 0.2692], ["H", 0.0, 0.8333, 0.2692], ["H", 1.0, 0.3333, 0.2692], ["O", 0.7772, 0.8959, 0.8508], ["O", 0.5958, 0.7219, 0.8064], ["O", 0.8533, 0.17, 0.668], ["Zr", 0.1555, 0.1739, 0.9371], ["O", 0.2634, 0.45, 0.7149], ["O", 0.1719, 0.6934, 0.9084], ["O", 0.7878, 0.1285, 0.8381], ["Hf", 0.3535, 0.3542, 0.6926], ["N", 0.874, 0.8754, 0.7232], ["O", 0.7085, 0.3675, 0.8497], ["O", 0.5253, 0.8616, 0.8464], ["O", 0.6518, 0.5907, 0.8526], ["Hf", 0.169, 0.1719, 0.8154], ["O", 0.6161, 0.4306, 0.9026], ["O", 0.1605, 0.8041, 0.9588], ["O", 0.9023, 0.6689, 0.8337], ["O", 0.8329, 0.6866, 0.6653], ["N", 0.3517, 0.6881, 0.67], ["O", 0.5197, 0.4881, 0.6656], ["Zr", 0.9382, 0.9971, 0.7597], ["O", 0.0046, 0.9963, 0.9599], ["Hf", 0.7797, 0.541, 0.8784], ["Hf", 0.1984, 0.0244, 0.8756], ["O", 0.0098, 0.4132, 0.7288], ["O", 0.8668, 0.6062, 0.7157], ["Zr", 0.5154, 0.3816, 0.7612], ["Hf", 0.3097, 0.067, 0.7579], ["O", 0.2742, 0.9025, 0.7863], ["O", 0.6869, 0.7538, 0.9035], ["Hf", 0.9244, 0.0826, 0.8695], ["Hf", 0.3961, 0.9117, 0.8249], ["O", 0.4326, 0.0067, 0.7297], ["Zr", 0.4955, 0.2848, 0.8322], ["O", 0.7777, 0.0278, 0.7732], ["Hf", 0.5085, 0.6772, 0.9348], ["O", 0.0632, 0.2088, 0.7839], ["Hf", 0.8521, 0.007, 0.695], ["O", 0.1215, 0.6741, 0.7266], ["Hf", 0.9959, 0.8186, 0.6967], ["O", 0.1178, 0.009, 0.7801], ["O", 0.9935, 0.4861, 0.9592], ["O", 0.5391, 0.4564, 0.8049], ["Hf", 0.3873, 0.5702, 0.7995], ["O", 0.0915, 0.2461, 0.8488], ["Hf", 0.6967, 0.1956, 0.8687], ["O", 0.9133, 0.714, 0.9024], ["Hf", 0.5022, 0.2615, 0.9281], ["O", 0.3062, 0.001, 0.9076], ["O", 0.1101, 0.3011, 0.9606], ["Hf", 0.3225, 0.0122, 0.6899], ["O", 0.634, 0.3277, 0.9602], ["O", 0.499, 0.5258, 0.9586], ["O", 0.509, 0.1105, 0.844], ["Hf", 0.6341, 0.1016, 0.7517], ["O", 0.2082, 0.325, 0.6647], ["O", 0.3453, 0.7281, 0.8037], ["O", 0.5007, 0.8536, 0.9105], ["Zr", 0.5768, 0.7173, 0.8658], ["Hf", 0.8652, 0.8434, 0.9307], ["Hf", 0.249, 0.7255, 0.763], ["O", 0.1891, 0.5237, 0.7738], ["O", 0.9934, 0.1581, 0.7261], ["Hf", 0.3268, 0.8496, 0.9297], ["O", 0.8918, 0.4506, 0.9036], ["O", 0.8719, 0.8254, 0.7917], ["O", 0.9839, 0.9745, 0.6686], ["O", 0.0386, 0.6732, 0.7804], ["Hf", 0.7358, 0.6365, 0.8086], ["N", 0.8189, 0.1424, 0.8991], ["Zr", 0.6615, 0.023, 0.933], ["O", 0.3565, 0.1854, 0.6686], ["Hf", 0.502, 0.8478, 0.6946], ["O", 0.7456, 0.5177, 0.7725], ["O", 0.8685, 0.6963, 0.958], ["O", 0.1098, 0.3178, 0.9051], ["O", 0.3253, 0.2748, 0.9092], ["Zr", 0.9554, 0.3252, 0.9285], ["Hf", 0.1873, 0.5742, 0.6974], ["O", 0.3532, 0.2005, 0.7966], ["O", 0.3585, 0.6973, 0.9575], ["O", 0.6813, 0.0174, 0.7164], ["Hf", 0.9167, 0.5285, 0.7498], ["O", 0.3235, 0.1782, 0.9594], ["Hf", 0.2731, 0.3744, 0.8773], ["O", 0.532, 0.2081, 0.7661], ["O", 0.7594, 0.3023, 0.7348], ["O", 0.481, 0.9915, 0.6693], ["O", 0.3413, 0.2318, 0.7307], ["O", 0.8192, 0.1819, 0.9593], ["Hf", 0.6939, 0.9488, 0.8138], ["O", 0.1715, 0.9571, 0.7231], ["O", 0.6685, 0.8583, 0.6705], ["N", 0.1635, 0.8539, 0.6691], ["Hf", 0.0583, 0.8307, 0.81], ["O", 0.5591, 0.4748, 0.7207], ["N", 0.0154, 0.4832, 0.6702], ["Hf", 0.6964, 0.5181, 0.6879], ["O", 0.3455, 0.4999, 0.8393], ["O", 0.4178, 0.5728, 0.8944], ["Hf", 0.0048, 0.6405, 0.9324], ["O", 0.4936, 0.0014, 0.9586], ["O", 0.2142, 0.8873, 0.8442], ["Hf", 0.8626, 0.3231, 0.6927], ["O", 0.3453, 0.4182, 0.7691], ["N", 0.6929, 0.8605, 0.9542], ["O", 0.058, 0.9937, 0.8374], ["N", 0.3185, 0.224, 0.8542], ["O", 0.7078, 0.3554, 0.6708], ["N", 0.0307, 0.0193, 0.9006], ["Hf", 0.1374, 0.3477, 0.7499], ["O", 0.3921, 0.743, 0.7322], ["O", 0.5885, 0.1577, 0.907], ["O", 0.5543, 0.9987, 0.7931]]}, "structure_after_r2scan": {"lattice_angstrom": [[9.567, 5.524, 0.0], [-9.567, 5.524, 0.0], [0.0, 0.0, 44.763]], "sites_fractional": [["Ga", 0.0072, 0.5007, 0.6292], ["Ga", 0.1669, 0.8313, 0.6281], ["Ga", 0.003, 0.9962, 0.6273], ["Ga", 0.1704, 0.3321, 0.6262], ["Ga", 0.3354, 0.6675, 0.6285], ["Ga", 0.3354, 0.1685, 0.6261], ["Ga", 0.5008, 0.5005, 0.6245], ["Ga", 0.6672, 0.8342, 0.6281], ["Ga", 0.499, 0.9974, 0.6268], ["Ga", 0.6729, 0.3339, 0.6269], ["Ga", 0.8373, 0.6706, 0.6241], ["Ga", 0.8401, 0.1668, 0.626], ["N", 0.1689, 0.6669, 0.6128], ["N", 0.3355, 0.0012, 0.6127], ["N", 0.1673, 0.1624, 0.6122], ["N", 0.3357, 0.5016, 0.6119], ["N", 0.5031, 0.8348, 0.6126], ["N", 0.5055, 0.333, 0.6125], ["N", 0.6677, 0.6693, 0.6123], ["N", 0.8358, 0.9982, 0.6131], ["N", 0.6694, 0.1657, 0.614], ["N", 0.8378, 0.5005, 0.6131], ["N", 0.0034, 0.8337, 0.6114], ["N", 0.004, 0.3333, 0.6123], ["Ga", 0.1669, 0.6667, 0.5695], ["Ga", 0.3331, 0.9996, 0.5691], ["Ga", 0.1663, 0.1658, 0.5688], ["Ga", 0.3331, 0.5008, 0.5687], ["Ga", 0.5001, 0.833, 0.5692], ["Ga", 0.5007, 0.3329, 0.5686], ["Ga", 0.6667, 0.6678, 0.5686], ["Ga", 0.8336, 0.9993, 0.5692], ["Ga", 0.6667, 0.1662, 0.5692], ["Ga", 0.8347, 0.5, 0.5691], ["Ga", 0.0014, 0.8342, 0.5685], ["Ga", 0.001, 0.3341, 0.569], ["N", 0.0, 0.5, 0.5545], ["N", 0.1667, 0.8333, 0.5545], ["N", 0.0, 0.0, 0.5545], ["N", 0.1667, 0.3333, 0.5545], ["N", 0.3333, 0.6667, 0.5545], ["N", 0.3333, 0.1667, 0.5545], ["N", 0.5, 0.5, 0.5545], ["N", 0.6667, 0.8333, 0.5545], ["N", 0.5, 0.0, 0.5545], ["N", 0.6667, 0.3333, 0.5545], ["N", 0.8333, 0.6667, 0.5545], ["N", 0.8333, 0.1667, 0.5545], ["Ga", 0.0, 0.5, 0.5108], ["Ga", 0.1667, 0.8333, 0.5108], ["Ga", 0.0, 0.0, 0.5108], ["Ga", 0.1667, 0.3333, 0.5108], ["Ga", 0.3333, 0.6667, 0.5108], ["Ga", 0.3333, 0.1667, 0.5108], ["Ga", 0.5, 0.5, 0.5108], ["Ga", 0.6667, 0.8333, 0.5108], ["Ga", 0.5, 0.0, 0.5108], ["Ga", 0.6667, 0.3333, 0.5108], ["Ga", 0.8333, 0.6667, 0.5108], ["Ga", 0.8333, 0.1667, 0.5108], ["N", 0.1667, 0.6667, 0.4965], ["N", 0.3333, 1.0, 0.4965], ["N", 0.1667, 0.1667, 0.4965], ["N", 0.3333, 0.5, 0.4965], ["N", 0.5, 0.8333, 0.4965], ["N", 0.5, 0.3333, 0.4965], ["N", 0.6667, 0.6667, 0.4965], ["N", 0.8333, 1.0, 0.4965], ["N", 0.6667, 0.1667, 0.4965], ["N", 0.8333, 0.5, 0.4965], ["N", 0.0, 0.8333, 0.4965], ["N", 1.0, 0.3333, 0.4965], ["Ga", 0.1667, 0.6667, 0.4527], ["Ga", 0.3333, 1.0, 0.4527], ["Ga", 0.1667, 0.1667, 0.4527], ["Ga", 0.3333, 0.5, 0.4527], ["Ga", 0.5, 0.8333, 0.4527], ["Ga", 0.5, 0.3333, 0.4527], ["Ga", 0.6667, 0.6667, 0.4527], ["Ga", 0.8333, 1.0, 0.4527], ["Ga", 0.6667, 0.1667, 0.4527], ["Ga", 0.8333, 0.5, 0.4527], ["Ga", 0.0, 0.8333, 0.4527], ["Ga", 1.0, 0.3333, 0.4527], ["N", 0.0, 0.5, 0.4384], ["N", 0.1667, 0.8333, 0.4384], ["N", 0.0, 0.0, 0.4384], ["N", 0.1667, 0.3333, 0.4384], ["N", 0.3333, 0.6667, 0.4384], ["N", 0.3333, 0.1667, 0.4384], ["N", 0.5, 0.5, 0.4384], ["N", 0.6667, 0.8333, 0.4384], ["N", 0.5, 0.0, 0.4384], ["N", 0.6667, 0.3333, 0.4384], ["N", 0.8333, 0.6667, 0.4384], ["N", 0.8333, 0.1667, 0.4384], ["Ga", 0.0, 0.5, 0.3947], ["Ga", 0.1667, 0.8333, 0.3947], ["Ga", 0.0, 0.0, 0.3947], ["Ga", 0.1667, 0.3333, 0.3947], ["Ga", 0.3333, 0.6667, 0.3947], ["Ga", 0.3333, 0.1667, 0.3947], ["Ga", 0.5, 0.5, 0.3947], ["Ga", 0.6667, 0.8333, 0.3947], ["Ga", 0.5, 0.0, 0.3947], ["Ga", 0.6667, 0.3333, 0.3947], ["Ga", 0.8333, 0.6667, 0.3947], ["Ga", 0.8333, 0.1667, 0.3947], ["N", 0.1667, 0.6667, 0.3804], ["N", 0.3333, 1.0, 0.3804], ["N", 0.1667, 0.1667, 0.3804], ["N", 0.3333, 0.5, 0.3804], ["N", 0.5, 0.8333, 0.3804], ["N", 0.5, 0.3333, 0.3804], ["N", 0.6667, 0.6667, 0.3804], ["N", 0.8333, 1.0, 0.3804], ["N", 0.6667, 0.1667, 0.3804], ["N", 0.8333, 0.5, 0.3804], ["N", 0.0, 0.8333, 0.3804], ["N", 1.0, 0.3333, 0.3804], ["H", 0.3333, 1.0, 0.3576], ["H", 0.1667, 0.1667, 0.3576], ["H", 0.3333, 0.5, 0.3576], ["H", 0.5, 0.8333, 0.3576], ["H", 0.6667, 0.6667, 0.3576], ["H", 0.6667, 0.1667, 0.3576], ["H", 0.8333, 0.5, 0.3576], ["H", 0.0, 0.8333, 0.3576], ["H", 1.0, 0.3333, 0.3576], ["Ga", 0.9969, 0.4972, 0.001], ["Ga", 0.1628, 0.8302, 0.9998], ["Ga", 0.9973, 0.9983, 0.0018], ["Ga", 0.1583, 0.331, 0.0012], ["Ga", 0.3327, 0.6678, 0.9993], ["Ga", 0.3314, 0.1679, 0.0005], ["Ga", 0.4978, 0.5002, 0.9997], ["Ga", 0.6702, 0.8377, 0.9974], ["Ga", 0.4974, 0.9998, 0.9998], ["Ga", 0.6593, 0.3308, 0.9989], ["Ga", 0.8326, 0.6678, 0.9998], ["Ga", 0.8301, 0.1682, 0.0008], ["N", 0.1649, 0.6645, 0.0142], ["N", 0.3297, 0.9985, 0.0136], ["N", 0.1641, 0.1663, 0.0148], ["N", 0.328, 0.4987, 0.0136], ["N", 0.5011, 0.8341, 0.0137], ["N", 0.4962, 0.3343, 0.0148], ["N", 0.6669, 0.6692, 0.0136], ["N", 0.8326, 0.0027, 0.0144], ["N", 0.6626, 0.1663, 0.0144], ["N", 0.8291, 0.4985, 0.0133], ["N", 0.9995, 0.8326, 0.0149], ["N", 0.9943, 0.3326, 0.0156], ["Ga", 0.167, 0.6665, 0.0578], ["Ga", 0.333, 0.9998, 0.0576], ["Ga", 0.1666, 0.1668, 0.0582], ["Ga", 0.3329, 0.5002, 0.0575], ["Ga", 0.5008, 0.8336, 0.0573], ["Ga", 0.4997, 0.3339, 0.0579], ["Ga", 0.6669, 0.6676, 0.0573], ["Ga", 0.8325, 1.0, 0.0579], ["Ga", 0.6659, 0.1668, 0.0578], ["Ga", 0.8322, 0.4997, 0.0574], ["Ga", 0.0001, 0.833, 0.0582], ["Ga", 0.9991, 0.3331, 0.0586], ["N", 0.0, 0.5, 0.0723], ["N", 0.1667, 0.8333, 0.0723], ["N", 0.0, 0.0, 0.0723], ["N", 0.1667, 0.3333, 0.0723], ["N", 0.3333, 0.6667, 0.0723], ["N", 0.3333, 0.1667, 0.0723], ["N", 0.5, 0.5, 0.0723], ["N", 0.6667, 0.8333, 0.0723], ["N", 0.5, 0.0, 0.0723], ["N", 0.6667, 0.3333, 0.0723], ["N", 0.8333, 0.6667, 0.0723], ["N", 0.8333, 0.1667, 0.0723], ["Ga", 0.0, 0.5, 0.116], ["Ga", 0.1667, 0.8333, 0.116], ["Ga", 0.0, 0.0, 0.116], ["Ga", 0.1667, 0.3333, 0.116], ["Ga", 0.3333, 0.6667, 0.116], ["Ga", 0.3333, 0.1667, 0.116], ["Ga", 0.5, 0.5, 0.116], ["Ga", 0.6667, 0.8333, 0.116], ["Ga", 0.5, 0.0, 0.116], ["Ga", 0.6667, 0.3333, 0.116], ["Ga", 0.8333, 0.6667, 0.116], ["Ga", 0.8333, 0.1667, 0.116], ["N", 0.1667, 0.6667, 0.1303], ["N", 0.3333, 1.0, 0.1303], ["N", 0.1667, 0.1667, 0.1303], ["N", 0.3333, 0.5, 0.1303], ["N", 0.5, 0.8333, 0.1303], ["N", 0.5, 0.3333, 0.1303], ["N", 0.6667, 0.6667, 0.1303], ["N", 0.8333, 1.0, 0.1303], ["N", 0.6667, 0.1667, 0.1303], ["N", 0.8333, 0.5, 0.1303], ["N", 0.0, 0.8333, 0.1303], ["N", 1.0, 0.3333, 0.1303], ["Ga", 0.1667, 0.6667, 0.1741], ["Ga", 0.3333, 1.0, 0.1741], ["Ga", 0.1667, 0.1667, 0.1741], ["Ga", 0.3333, 0.5, 0.1741], ["Ga", 0.5, 0.8333, 0.1741], ["Ga", 0.5, 0.3333, 0.1741], ["Ga", 0.6667, 0.6667, 0.1741], ["Ga", 0.8333, 1.0, 0.1741], ["Ga", 0.6667, 0.1667, 0.1741], ["Ga", 0.8333, 0.5, 0.1741], ["Ga", 0.0, 0.8333, 0.1741], ["Ga", 1.0, 0.3333, 0.1741], ["N", 0.0, 0.5, 0.1884], ["N", 0.1667, 0.8333, 0.1884], ["N", 0.0, 0.0, 0.1884], ["N", 0.1667, 0.3333, 0.1884], ["N", 0.3333, 0.6667, 0.1884], ["N", 0.3333, 0.1667, 0.1884], ["N", 0.5, 0.5, 0.1884], ["N", 0.6667, 0.8333, 0.1884], ["N", 0.5, 0.0, 0.1884], ["N", 0.6667, 0.3333, 0.1884], ["N", 0.8333, 0.6667, 0.1884], ["N", 0.8333, 0.1667, 0.1884], ["Ga", 0.0, 0.5, 0.2321], ["Ga", 0.1667, 0.8333, 0.2321], ["Ga", 0.0, 0.0, 0.2321], ["Ga", 0.1667, 0.3333, 0.2321], ["Ga", 0.3333, 0.6667, 0.2321], ["Ga", 0.3333, 0.1667, 0.2321], ["Ga", 0.5, 0.5, 0.2321], ["Ga", 0.6667, 0.8333, 0.2321], ["Ga", 0.5, 0.0, 0.2321], ["Ga", 0.6667, 0.3333, 0.2321], ["Ga", 0.8333, 0.6667, 0.2321], ["Ga", 0.8333, 0.1667, 0.2321], ["N", 0.1667, 0.6667, 0.2464], ["N", 0.3333, 1.0, 0.2464], ["N", 0.1667, 0.1667, 0.2464], ["N", 0.3333, 0.5, 0.2464], ["N", 0.5, 0.8333, 0.2464], ["N", 0.5, 0.3333, 0.2464], ["N", 0.6667, 0.6667, 0.2464], ["N", 0.8333, 1.0, 0.2464], ["N", 0.6667, 0.1667, 0.2464], ["N", 0.8333, 0.5, 0.2464], ["N", 0.0, 0.8333, 0.2464], ["N", 1.0, 0.3333, 0.2464], ["H", 0.3333, 1.0, 0.2692], ["H", 0.1667, 0.1667, 0.2692], ["H", 0.3333, 0.5, 0.2692], ["H", 0.5, 0.8333, 0.2692], ["H", 0.6667, 0.6667, 0.2692], ["H", 0.6667, 0.1667, 0.2692], ["H", 0.8333, 0.5, 0.2692], ["H", 0.0, 0.8333, 0.2692], ["H", 1.0, 0.3333, 0.2692], ["O", 0.769, 0.8838, 0.8505], ["O", 0.5913, 0.7154, 0.8059], ["O", 0.8514, 0.1678, 0.6681], ["Zr", 0.1469, 0.1651, 0.9373], ["O", 0.2618, 0.4461, 0.7157], ["O", 0.1658, 0.688, 0.908], ["O", 0.787, 0.1205, 0.8383], ["Hf", 0.3497, 0.3499, 0.6928], ["N", 0.8696, 0.8685, 0.7234], ["O", 0.7141, 0.366, 0.8482], ["O", 0.5191, 0.8544, 0.8464], ["O", 0.646, 0.5832, 0.8531], ["Hf", 0.1694, 0.1706, 0.8147], ["O", 0.5978, 0.3987, 0.9003], ["O", 0.156, 0.7975, 0.9586], ["O", 0.8992, 0.6672, 0.8342], ["O", 0.8306, 0.6807, 0.6656], ["N", 0.3489, 0.6827, 0.6699], ["O", 0.5156, 0.4846, 0.6657], ["Zr", 0.9345, 0.991, 0.7601], ["O", 0.9974, 0.9898, 0.9601], ["Hf", 0.7667, 0.5273, 0.8788], ["Hf", 0.2044, 0.0333, 0.8769], ["O", 0.0094, 0.4108, 0.7287], ["O", 0.8568, 0.5979, 0.7164], ["Zr", 0.5087, 0.3763, 0.7616], ["Hf", 0.3067, 0.062, 0.7579], ["O", 0.2699, 0.8978, 0.7867], ["O", 0.6798, 0.7438, 0.9038], ["Hf", 0.9226, 0.07, 0.8682], ["Hf", 0.3948, 0.9106, 0.8251], ["O", 0.431, 0.0044, 0.7296], ["Zr", 0.4978, 0.2811, 0.8315], ["O", 0.7718, 0.0177, 0.7733], ["Hf", 0.504, 0.6691, 0.9354], ["O", 0.0561, 0.2032, 0.7842], ["Hf", 0.8503, 0.0019, 0.6952], ["O", 0.1082, 0.6688, 0.7275], ["Hf", 0.9924, 0.8096, 0.6977], ["O", 0.1154, 0.0052, 0.7806], ["O", 0.9883, 0.4795, 0.9591], ["O", 0.5345, 0.4526, 0.8053], ["Hf", 0.3826, 0.5662, 0.8003], ["O", 0.0911, 0.244, 0.8491], ["Hf", 0.7038, 0.196, 0.8686], ["O", 0.9005, 0.6988, 0.9029], ["Hf", 0.488, 0.2313, 0.9272], ["O", 0.3141, 0.0014, 0.9081], ["O", 0.1043, 0.2937, 0.9613], ["Hf", 0.3192, 0.0076, 0.69], ["O", 0.6199, 0.3098, 0.9594], ["O", 0.495, 0.5198, 0.9594], ["O", 0.5124, 0.1086, 0.8448], ["Hf", 0.6306, 0.097, 0.7517], ["O", 0.2043, 0.3222, 0.6651], ["O", 0.346, 0.7275, 0.803], ["O", 0.4952, 0.8423, 0.9106], ["Zr", 0.5663, 0.7069, 0.8662], ["Hf", 0.8586, 0.8344, 0.9307], ["Hf", 0.2383, 0.7183, 0.7641], ["O", 0.1847, 0.5182, 0.7746], ["O", 0.9882, 0.1524, 0.7262], ["Hf", 0.3228, 0.8395, 0.9297], ["O", 0.8842, 0.4378, 0.9035], ["O", 0.8698, 0.8228, 0.7925], ["O", 0.9807, 0.9693, 0.6687], ["O", 0.0337, 0.6664, 0.7817], ["Hf", 0.7328, 0.6329, 0.809], ["N", 0.8222, 0.1329, 0.8991], ["Zr", 0.6605, 0.0159, 0.9319], ["O", 0.3522, 0.1802, 0.6687], ["Hf", 0.4989, 0.8433, 0.6942], ["O", 0.7407, 0.5139, 0.7729], ["O", 0.8648, 0.6905, 0.9584], ["O", 0.1144, 0.3165, 0.9065], ["O", 0.3059, 0.2384, 0.9061], ["Zr", 0.9536, 0.3181, 0.9286], ["Hf", 0.1876, 0.575, 0.6986], ["O", 0.3524, 0.1937, 0.7961], ["O", 0.3531, 0.6909, 0.9578], ["O", 0.6765, 0.0101, 0.7167], ["Hf", 0.9104, 0.523, 0.7503], ["O", 0.3156, 0.1712, 0.9593], ["Hf", 0.2713, 0.3691, 0.8769], ["O", 0.5308, 0.2064, 0.7654], ["O", 0.7602, 0.2977, 0.7356], ["O", 0.4772, 0.9866, 0.6693], ["O", 0.3331, 0.2268, 0.7312], ["O", 0.8137, 0.1741, 0.959], ["Hf", 0.6876, 0.9402, 0.8139], ["O", 0.1686, 0.9518, 0.7231], ["O", 0.6657, 0.8551, 0.6702], ["N", 0.1615, 0.8472, 0.6696], ["Hf", 0.0549, 0.8276, 0.8112], ["O", 0.553, 0.4673, 0.7208], ["N", 0.0143, 0.4824, 0.6709], ["Hf", 0.6913, 0.5133, 0.688], ["O", 0.35, 0.5125, 0.8414], ["O", 0.4158, 0.5589, 0.8961], ["Hf", 0.999, 0.6329, 0.9321], ["O", 0.4902, 0.9973, 0.9579], ["O", 0.2151, 0.8918, 0.8447], ["Hf", 0.8621, 0.3207, 0.6931], ["O", 0.3351, 0.4071, 0.7712], ["N", 0.6886, 0.8518, 0.9544], ["O", 0.0569, 0.9956, 0.8382], ["N", 0.3206, 0.2294, 0.8521], ["O", 0.7051, 0.3517, 0.6711], ["N", 0.0262, 0.0087, 0.9006], ["Hf", 0.1322, 0.3422, 0.7501], ["O", 0.373, 0.7346, 0.7303], ["O", 0.5921, 0.1432, 0.9064], ["O", 0.5522, 0.998, 0.7935]]}, "definitions": "The barrier for holes is the channel's valence edge less the insulator's, and that for electrons is the insulator's conduction edge less the channel's. By our own rule, the glass's valence edge passes over one filled level for every 20 anions, which in oxides usually puts it 0.2 to 0.7 eV under the highest, and with nitrogen can put it further. Its conduction edge passes over up to as many empty levels that are spread over fewer than ten atoms.", "run_times": ["r²SCAN and HSE06 on the channel's crystal (4 atoms): 11 s on 16 vCPUs (Intel Xeon).", "melt, quench and vibrations of the glass with PET-MAD, 6 runs (102 atoms): 1,364 to 1,924 s each on 4 vCPUs (AMD EPYC, Intel Xeon).", "r²SCAN relaxation of the glass in the DFT code, 6 runs (102 atoms): 224 to 670 s each on 16 vCPUs (Intel Xeon).", "levels of the glass in the DFT code, once with HSE06 and twice with dielectric-dependent PBE0, 6 runs (102 atoms): 634 to 1,462 s each on 16 vCPUs (Intel Xeon).", "melt and quench of the insulator on the channel with PET-MAD, 10 runs (281 atoms): 1,383 to 2,336 s each on 16 vCPUs (AMD EPYC, Intel Xeon).", "r²SCAN relaxation of the stack in the DFT code, 10 runs (371 atoms): 406 to 1,222 s each on 16 vCPUs (Intel Xeon)."]}